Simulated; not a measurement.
{"formula": "MnSb2O6Se", "space_group": "C2/c", "property": "magnetic ground state among collinear orders", "method": {"name": "r²SCAN+U (U = 1.7 eV on Mn)", "program": "dft", "known_error": "On oxides and halides with a U in our tests, it told rightly whether a magnet has a net moment or is an antiferromagnet in 158 of 184, missed measured ordered moments by 0.3 μB on average, and gave an order to 10 of 11 that really have none. Its competing phases and elements may have used any of our builds. Put on one zero, their energies agreed within 0.13 meV per atom in nine of ten, but about one magnetic run in fifty ended in another state."}, "notes": ["The moments are spins alone, and a site's is that within a sphere whose radius is about 0.4 of its atom's shortest bond.", "The values with spin–orbit coupling rest on a further run, with no atom moved and the spins started along c. All the others leave it out.", "In our tests on oxides, the gap in r²SCAN with a U missed measured ones by 0.5 eV on average, and was about as often too wide as too narrow."], "caution": "Some of these results are doubtful; see the notes after them.", "structure": {"cell": {"a": 9.287, "b": 5.969, "c": 11.219, "beta": 103.62}, "sites": [["Mn", "4c", 0.25, 0.25, 0], ["Sb", "8f", 0.1182, 0.2223, 0.5728], ["O", "8f", 0.0607, 0.1494, 0.0775], ["O", "8f", 0.1423, 0.021, 0.8093], ["O", "8f", 0.194, 0.428, 0.4457], ["Se", "4e", 0, 0.1517, 0.25]], "relaxed_in": "r²SCAN+U (U = 1.7 eV on Mn)", "starting_structure": "a calculated one from the Open Quantum Materials Database"}, "values": {"magnetic_order": "antiferromagnetic", "kind_of_order_is_decided_in_this_method": true, "net_moment_μB_per_formula_unit": 0.0, "site_moments_μB": {"Mn": [4.11, -4.11]}, "with_spin_orbit": {"sizes_of_spin_moments_μB": {"Mn": 4.11}}, "without_it_on_the_same_k_points": {"sizes_of_spin_moments_μB": {"Mn": 4.11}}, "list_of_orders": [{"order": "the ground state's order (spins opposed in all of the Mn–Mn pairs at 5.52 Å, none at 6.35 Å and all at 6.38 Å)", "energy_meV_per_magnetic_atom": -3.0}, {"order": "spins opposed in half of the Mn–Mn pairs at 5.52 Å, half at 6.35 Å and none at 6.38 Å", "energy_meV_per_magnetic_atom": -2.7}, {"order": "spins opposed in all of the Mn–Mn pairs at 5.52 Å, half at 6.35 Å and half at 6.38 Å", "energy_meV_per_magnetic_atom": -2.7}, {"order": "spins opposed in all of the Mn–Mn pairs at 5.52 Å, all at 6.35 Å and none at 6.38 Å", "energy_meV_per_magnetic_atom": -2.4}, {"order": "parallel spins", "energy_meV_per_magnetic_atom": 0}]}, "ground_state": {"method": "r²SCAN+U", "program": "dft", "energy_above_hull_meV_per_atom": 284}, "notes_on_the_results": {"notes": ["By their coarse meshes of k-points, the list's energies can be several meV off.", "Spins are opposed in all of the Mn–Mn pairs at 5.52 Å and in none at 5.97 Å. The spins form alternating (100) layers, 4.5 Å apart.", "This is the lowest state found from nine collinear starts. The list's distances and energies, per Mn, are from rougher runs with fewer k-points, on the structure relaxed from parallel spins. With the full k-points, and relaxed only where that promised a gain, this state lies 3.0 meV per Mn below parallel spins. Relaxing this order promised next to no gain, so its structure is the one to which the parallel start relaxed. The list leaves out further states, from −2.2 up."]}}